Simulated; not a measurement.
{"title": "The residual resistivity of amorphous W80P20", "composition, at.%": {"W": 80.0, "P": 20.0}, "series": ["The residual resistivity of amorphous W–P"], "method": "The Kubo–Greenwood formula, summed by our own script on the levels and velocities of plane-wave PAW DFT in VASP 6.6.1, in r²SCAN, PBEsol and LDA, all on structures that PBEsol relaxed at 400 eV on 2×2×2 k-points. Each method has one self-consistent run on each cell, on 8 other inequivalent k-points, at 400 eV, with a Gaussian smearing of 0.1 eV and the PBE PAW datasets P and W. The runs have no spin, and no moments were tried. A periodic cell conducts perfectly by itself, so each one's conductivity, as a mean over directions, was summed with an added scattering rate η of 0.1 to 0.5 eV (a Lorentzian's half width), and fitted to 1/(ρ + aη) + cη. The result is the cells' mean ρ, and the extrapolation is our own. The atoms are at rest, so it leaves out phonons, as well as grain boundaries, surfaces, spin–orbit coupling and localisation beyond the cell.", "structures found by": "Three glasses of 140 atoms in a cube were quenched on the learned potential PET-MAD-XS, which has no spin, with every mass set to 40 u. Each random packing was held at 4200 K for 4 ps, cooled to 1260 K at a fixed volume, in 20 ps, and then further at zero pressure. The learned potential PET-MAD relaxed its atoms, and PBEsol then relaxed those and its volume. That is a far faster quench than any real one, and a deposited film may be less dense, differently ordered, partly crystalline or of several phases.", "our tests": "We haven't tested the size of the glass's cell, or the speed of its quench.", "lab check": "This method missed its lab check on glasses. r²SCAN (or PBEsol, for one with moments) was off by a factor of 1.5 on average, where our limit for passing is 1.35, against the measured resistivities of 14 amorphous alloys of transition metals with Si, Al or N. It was too low for 12 of them, and sevenfold too low for the richest in Si. It also put two of Ti with Si in the wrong order, among three pairs that differ only in composition. All were of two elements, only one had N, and none had Cu, Ru, Rh, Ir, B, C, O or two transition metals.", "results": {"r²SCAN": {"the residual resistivity, in µΩ·cm": 149, "the same from each cell alone, µΩ·cm": [146, 157, 145], "the same from η of 0.2 to 0.6 eV, µΩ·cm": 149, "states at the Fermi level, per eV and atom": 0.6}, "PBEsol": {"the residual resistivity, in µΩ·cm": 143, "the same from each cell alone, µΩ·cm": [141, 149, 138], "the same from η of 0.2 to 0.6 eV, µΩ·cm": 143, "states at the Fermi level, per eV and atom": 0.65}, "LDA": {"the residual resistivity, in µΩ·cm": 141, "the same from each cell alone, µΩ·cm": [140, 147, 135], "the same from η of 0.2 to 0.6 eV, µΩ·cm": 140, "states at the Fermi level, per eV and atom": 0.65}}, "the methods' range, as % of their mean": 6, "each element's rough share of the states at the Fermi level within the atoms' spheres, in r²SCAN, %": {"W": 98, "P": 2}, "the relaxed cells, in PBEsol": {"density, g/cm³": 16.8, "shortest and typical distance from an atom of the first element to the nearest of the second, Å": {"P–P": [2.39, 3.18], "P–W": [2.28, 2.39], "W–W": [2.49, 2.63]}}, "the first cell": {"vectors, Å": [[12.841, 0.0, 0.0], [0.0, 12.841, 0.0], [0.0, 0.0, 12.841]], "atoms, Å": [["P", 3.81, 11.97, 10.39], ["P", 10.63, 8.17, 0.22], ["P", 2.68, 0.44, 4.51], ["P", 9.57, 11.45, 9.97], ["P", 2.36, 5.54, 1.29], ["P", 12.44, 0.67, 2.24], ["P", 5.45, 6.78, 0.73], ["P", 6.12, 0.37, 3.06], ["P", 6.13, 3.16, 12.29], ["P", 8.35, 9.81, 2.86], ["P", 2.02, 7.53, 11.17], ["P", 1.38, 7.33, 7.21], ["P", 11.52, 7.58, 2.99], ["P", 6.38, 10.35, 5.67], ["P", 4.07, 10.97, 7.5], ["P", 10.07, 10.55, 6.49], ["P", 8.02, 4.02, 7.79], ["P", 6.88, 7.49, 9.85], ["P", 4.2, 8.65, 5.79], ["P", 7.55, 11.86, 7.71], ["P", 9.53, 1.1, 5.85], ["P", 11.77, 12.58, 11.43], ["P", 12.71, 6.36, 0.57], ["P", 8.72, 1.88, 1.95], ["P", 10.66, 5.32, 9.45], ["P", 12.09, 12.54, 6.94], ["P", 5.44, 4.27, 3.68], ["P", 4.29, 2.78, 6.38], ["W", 4.72, 9.97, 0.87], ["W", 1.8, 2.64, 5.27], ["W", 3.25, 7.73, 0.4], ["W", 3.38, 12.17, 12.73], ["W", 10.96, 2.9, 1.13], ["W", 12.5, 7.26, 5.19], ["W", 1.07, 1.11, 7.95], ["W", 7.53, 5.55, 0.99], ["W", 9.35, 4.19, 2.74], ["W", 7.49, 5.57, 3.82], ["W", 8.16, 9.51, 10.37], ["W", 0.92, 5.11, 6.43], ["W", 9.97, 6.26, 4.52], ["W", 1.7, 9.44, 4.49], ["W", 3.4, 9.61, 11.05], ["W", 6.05, 12.82, 5.78], ["W", 9.04, 7.14, 8.7], ["W", 5.51, 12.6, 8.67], ["W", 3.57, 0.59, 6.83], ["W", 12.62, 4.01, 8.61], ["W", 1.25, 11.72, 3.35], ["W", 12.07, 6.99, 8.3], ["W", 4.64, 1.97, 4.14], ["W", 10.73, 5.17, 6.92], ["W", 1.36, 0.4, 10.93], ["W", 2.71, 5.25, 11.68], ["W", 9.14, 3.6, 5.59], ["W", 1.3, 7.5, 2.46], ["W", 4.23, 3.99, 10.13], ["W", 12.77, 11.66, 0.74], ["W", 6.71, 3.22, 1.97], ["W", 11.29, 3.72, 11.23], ["W", 5.96, 11.17, 11.27], ["W", 11.86, 3.96, 4.78], ["W", 5.95, 7.72, 7.38], ["W", 6.46, 8.01, 2.5], ["W", 10.39, 0.23, 0.78], ["W", 11.1, 10.23, 11.47], ["W", 7.51, 1.17, 12.73], ["W", 4.56, 4.5, 0.54], ["W", 7.35, 3.04, 10.18], ["W", 2.07, 11.25, 8.89], ["W", 8.66, 11.64, 12.19], ["W", 5.73, 8.45, 11.76], ["W", 5.67, 9.69, 9.19], ["W", 8.67, 5.35, 10.8], ["W", 3.95, 10.95, 5.11], ["W", 0.41, 8.78, 9.89], ["W", 6.09, 5.64, 11.45], ["W", 3.88, 12.16, 2.63], ["W", 5.3, 1.12, 11.19], ["W", 6.31, 3.96, 5.97], ["W", 12.57, 9.66, 2.65], ["W", 1.59, 11.63, 6.33], ["W", 0.67, 4.08, 0.41], ["W", 7.92, 9.46, 7.35], ["W", 10.48, 1.59, 3.68], ["W", 12.77, 5.92, 11.02], ["W", 12.4, 11.6, 9.22], ["W", 1.39, 5.03, 3.6], ["W", 7.61, 1.57, 7.3], ["W", 8.27, 7.54, 12.18], ["W", 10.2, 10.27, 1.28], ["W", 1.89, 5.93, 9.16], ["W", 9.18, 7.4, 2.09], ["W", 2.54, 7.02, 5.04], ["W", 9.86, 1.48, 11.27], ["W", 6.39, 5.41, 8.7], ["W", 2.96, 2.42, 12.24], ["W", 11.76, 5.3, 2.52], ["W", 12.71, 1.72, 12.56], ["W", 9.83, 2.86, 8.8], ["W", 1.1, 10.77, 11.47], ["W", 2.46, 3.42, 7.84], ["W", 6.15, 10.7, 3.3], ["W", 3.18, 8.62, 8.04], ["W", 4.16, 6.21, 2.77], ["W", 10.31, 8.04, 6.5], ["W", 3.28, 1.38, 9.52], ["W", 8.55, 11.78, 5.14], ["W", 1.91, 0.98, 1.36], ["W", 0.04, 0.79, 4.86], ["W", 11.51, 2.16, 6.74], ["W", 3.06, 3.3, 2.41], ["W", 5.4, 6.68, 5.03], ["W", 7.76, 8.35, 4.81], ["W", 7.76, 0.45, 9.89], ["W", 8.72, 3.53, 12.7], ["W", 3.96, 8.84, 3.22], ["W", 8.04, 6.22, 6.43], ["W", 2.15, 10.0, 1.39], ["W", 3.52, 4.63, 5.12], ["W", 1.26, 3.23, 10.46], ["W", 10.71, 7.68, 10.72], ["W", 6.1, 12.15, 0.8], ["W", 7.43, 9.76, 0.59], ["W", 11.11, 11.86, 3.28], ["W", 11.96, 1.47, 9.64], ["W", 7.64, 1.79, 4.35], ["W", 9.9, 12.79, 7.98], ["W", 4.3, 7.06, 9.86], ["W", 4.73, 1.57, 1.18], ["W", 5.46, 2.56, 8.4], ["W", 0.29, 2.78, 2.83], ["W", 10.25, 9.27, 4.15], ["W", 4.04, 5.67, 7.54], ["W", 10.59, 9.57, 8.72], ["W", 0.25, 9.44, 7.35], ["W", 10.38, 5.64, 0.17], ["W", 8.37, 12.31, 2.36], ["W", 0.16, 8.61, 12.71], ["W", 12.21, 10.62, 5.29]]}, "run_times": ["melting and quenching, on the learned potential PET-MAD-XS, 3 runs (140 atoms): 1,035 to 1,475 s each on 4 vCPUs (AMD EPYC).", "relaxations with the learned potential PET-MAD, and not DFT, 3 runs (140 atoms): 21 to 47 s each on 4 vCPUs (AMD EPYC).", "PBEsol relaxation, in VASP, 5 runs (140 atoms): 286 to 1,946 s each on 32 vCPUs (AMD EPYC, Intel Xeon).", "r²SCAN single point with optical matrix elements, in VASP, 3 runs (140 atoms): 899 to 1,188 s each on 32 vCPUs (AMD EPYC).", "PBEsol single point with optical matrix elements, in VASP, 3 runs (140 atoms): 531 to 1,211 s each on 32 vCPUs (AMD EPYC, Intel Xeon).", "LDA single point with optical matrix elements, in VASP, 3 runs (140 atoms): 551 to 1,039 s each on 32 vCPUs (AMD EPYC)."]}